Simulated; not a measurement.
{"formula": "Fe2O3", "space_group": "R-3c", "property": "relaxed structure and ground state", "method": {"name": "rVV10", "program": "VASP 6.6.1", "in_general": "The crystal is relaxed with density functional theory in VASP, a plane-wave PAW code, using rVV10, a nonlocal van der Waals functional, with spin. DFT starts from a learned potential's guess (PET-MAD or PET-OMat) where that lies near the starting structure, and from the starting structure too where the guess goes far. A few collinear magnetic orders are tried wherever a moment survives, and the relaxation keeps the starting symmetry unless such an order lowers it. All this is at 0 K, for perfectly ordered crystals, without zero-point energy, spin–orbit coupling or a Hubbard U. VASP gives the energies, forces and stresses, and our own optimiser moves the atoms and the cell, with the stress corrected for the finite cutoff.", "caveats": ["This functional's exchange is a GGA's, which makes a magnetic insulator's gap far too narrow, or closes it. In our test rev-vdW-DF2 gave NiCl₂ 1.0 eV, where HSE06 gave 4.2."]}, "notes": ["This functional's exchange is a GGA's, which makes a magnetic insulator's gap far too narrow, or closes it. In our test rev-vdW-DF2 gave NiCl₂ 1.0 eV, where HSE06 gave 4.2."], "caution": "Some of these results are doubtful; see the notes after them.", "structure": {"cell": {"a": 5.028, "c": 13.882}, "sites": [["Fe", "12c", 0, 0, 0.1437], ["O", "18e", 0.3094, 0, 0.25]], "relaxed_in": "rVV10", "starting_structure": "a measured one from the Crystallography Open Database", "before_relaxation": {"space_group": "R-3c", "cell": {"a": 5.036, "c": 13.747}, "sites": [["Fe", "12c", 0, 0, 0.1448], ["O", "18e", 0.3061, 0, 0.25]]}}, "values": {"volume_Å3_per_atom": 10.13, "density_g_per_cm3": 5.23, "formation_energy_eV_per_atom": -1.449, "band_gap_eV": 0.45, "least_direct_gap_eV": 0.47, "magnetic_order": "antiferromagnetic", "net_spin_moment_μB_per_formula_unit": 0.0, "largest_atomic_spin_moment_μB": 3.25}, "measured": ["Measured at an unlisted temperature: a = 5.036 Å and c = 13.747 Å (Maslen et al., Acta Crystallographica B, 1994; COD 2101167). The relaxed volume is 0.7% larger. In the measured cell, the relaxed fractional coordinates put every atom within 0.02 Å of its measured place."], "notes_on_the_results": {"notes": ["Relaxed Fe₂O₃: space group R-3c, 10 atoms in the primitive cell, 10.13 Å³ per atom, 5.23 g/cm³", "Neighbours: Fe has 6 O (3 at 1.93 and 3 at 2.14 Å) [FeO₆ octahedron, uneven bonds, angles 78 to 103°]. O has 4 Fe (2 at 1.93 and 2 at 2.14 Å). The shortest Fe–Fe distance is 2.95 Å.", "Formation energy: −1.449 eV per atom, from ferromagnetic bcc Fe (space group Im-3m) and O₂ molecules.", "Magnetism: undecided, since the states that were compared may fill their orbitals differently. The results here are for the one that ends lowest, which is antiferromagnetic, with no net moment. Spins are opposed in all of the Fe–Fe pairs at 2.95 Å and in none at 2.97 Å. The moments within atomic spheres, whose radii are about 0.4 of each atom's shortest bond and so grow with it, are Fe ±3.25 μB.", "This is the lowest state found from 28 collinear starts. On one structure close to the final one, rougher runs with fewer k-points give the states these energies in meV per Fe, by the share of Fe–Fe pairs that are opposed: this order (all at 2.95 Å, none at 2.97 Å and all at 3.71 Å), −445; none at 2.95 Å, half at 2.97 Å and half at 3.71 Å, −318; all at 2.95 Å, all at 2.97 Å and none at 3.71 Å, −238; none at 2.95 Å, all at 2.97 Å and all at 3.71 Å, −196; parallel (2.5 μB on Fe), 0. With each relaxed and with the full k-points, this state lies 98 meV per Fe below parallel spins. The list leaves out further states, from −72 up. In the list, the states at −318, −196 and 0 are metals.", "The starting symmetry leaves electrons in a partly filled degenerate level, which this order's lower symmetry splits. Parallel spins weren't found with it split alike, so the difference between the two isn't a coupling of spins alone, and isn't counted as one.", "Band gap (rVV10): 0.45 eV, indirect, from a point near k = (0.13, 0.48, 0.12) to a point near k = (0.42, 0.03, 0.94). At their nearest, the two edges' k-points lie 0.15 Å⁻¹ apart. The least direct gap is 0.47 eV, at a point near k = (0.11, 0.49, 0.17). Here k is in the reciprocal axes of the conventional cell."]}, "run_times": {"this_calculation": ["VASP, rVV10 single point, 27 runs (10 atoms): from 42 s (196 k-points, light settings) to 5.9 min (200 k-points, spin-polarised, light settings) on 16 vCPUs, summing to 53 min.", "VASP, rVV10 single point, 10 runs (spin-polarised, light settings): from 1.9 min (20 atoms, 81 k-points) to 20 min (40 atoms, 64 k-points) on 32 vCPUs (AMD EPYC), summing to 58 min.", "The learned potential PET-OMat, finite-difference Hessian to precondition DFT's relaxation, 7 runs: from 6 s (10 atoms) to 14 s (40 atoms) on 4 vCPUs (AMD EPYC), summing to 71 s.", "VASP, rVV10 relaxation, 5 runs (10 atoms, spin-polarised): from 4.3 min (6×6×6 k-mesh, 3 steps) to 72 min (6×6×6 k-mesh, 6 steps) on 16 vCPUs, summing to 2.2 h.", "VASP, rVV10 relaxation, 2 runs (spin-polarised): 20 min (20 atoms, 108 k-points, 5 steps) and 1.9 h (40 atoms, 60 k-points, 8 steps) on 32 vCPUs (AMD EPYC).", "VASP, rVV10 single point with band energies (10 atoms, 6×6×6 k-mesh, bands at 387 k-points, spin-polarised): 15 min on 16 vCPUs (AMD EPYC).", "Together these used 155 vCPU-hours."]}}